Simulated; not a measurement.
{"formula": "Ba2GaSbS5", "space_group": "Pnma", "property": "lattice thermal conductivity", "of": {"temperature_K": 300}, "method": {"name": "the phonons' Boltzmann equation with three-phonon, four-phonon and isotope scattering, and wave-like tunnelling between branches, on forces from r²SCAN+rVV10", "program": "The DFT code, phono3py 4.13 and FourPhonon 1.3, with our own scripts for the force constants", "known_error": "In our test of r²SCAN near 300 K on 44 crystals that are bonded in three dimensions, it lay typically 13% above single crystals' measured values and 50% above polycrystals', and one in ten was off by a factor of 2."}, "notes": ["The crystal is taken as perfectly ordered, and any mixing of its elements on one kind of site, as in a solid solution, would usually lower the conductivity, and greatly if their masses differ widely.", "The conductivity is a mean over directions, for the perfect lattice as it is at 0 K, whether or not that survives to this temperature.", "The force constants were fitted to the forces in 40 randomly displaced supercells, with Born charges found by perturbation theory with r²SCAN.", "The strongest bonds set the cubic forces' share, which says little of a loosely held atom.", "The carriers' medians are weighted by the heat that each mode carries, and that of the free path needn't be the product of the other two. These medians follow whichever modes still carry the heat, so more scattering can raise them.", "Branches are counted from the lowest at each wavevector.", "The phonons' mesh has 125 wavevectors, and a listed mode's share of the heat is that of all its equivalent wavevectors together. The modes nearest Γ also stand for the longer waves that the mesh misses, so their shares, and those of the lowest frequencies, depend on the mesh.", "Tunnelling between branches is in the conductivity, and is left out of the shares of the heat and of the medians.", "An element's sites are numbered in the order in which the structure lists them.", "Wavevectors q are in the reciprocal axes of the conventional cell.", "The values leave out spin–orbit coupling.", "The remaining notes are on the crystal's structure and ground state.", "The gap in r²SCAN+rVV10 is typically 20 to 30% too narrow, by our tests."], "caution": "Some of these results are doubtful; see the notes after them.", "structure": {"cell": {"a": 12.157, "b": 8.868, "c": 8.952}, "sites": [["Ba", "8d", 0.177, 0.0069, 0.1202], ["Ga", "4c", 0.4055, 0.25, 0.3286], ["Sb", "4c", 0.4772, 0.25, 0.9734], ["S", "4c", 0.008, 0.25, 0.967], ["S", "4c", 0.2254, 0.25, 0.3826], ["S", "4c", 0.2888, 0.25, 0.8808], ["S", "8d", 0.0543, 0.5509, 0.6727]], "relaxed_in": "r²SCAN+rVV10", "starting_structure": "a calculated one from the Materials Project"}, "values": {"conductivity_W_per_m_K": 1.5, "conductivity_by_axis_W_per_m_K": null, "isotopically_pure_conductivity_W_per_m_K": 1.5, "conductivity_in_100_nm_grains_W_per_m_K": 1.0, "frequency_below_which_heat_is_carried_in_100_nm_grains_cm-1": {"50%": 36, "90%": 80}, "percent_of_heat_by_the_lowest_three_branches_in_100_nm_grains": 65, "lattice_thermal_diffusivity_mm2_per_s": 1.0, "isochoric_heat_capacity_MJ_per_m3_K": 1.44, "heat_carriers": {"median_free_path_nm": 31, "median_speed_km_per_s": 2.0, "median_lifetime_ps": 13, "percent_of_heat_capacity_that_carries_half_the_heat": 0.59}, "frequency_below_which_heat_is_carried_cm-1": {"50%": 31, "90%": 64}, "percent_of_heat_by_frequency_cm-1": {"0 to 20": 14, "20 to 30": 32, "30 to 40": 22, "40 to 50": 16, "50 to 60": 4, "60 to 70": 3, "70 to 80": 2, "80 to 90": 1, "90 to 100": 1, "over 100": 5}, "percent_of_heat_by_branch": {"1": 27, "2": 18, "3": 29, "4": 6, "5": 5, "6": 1, "7 to 108": 14}, "modes_that_carry_the_most_heat": [{"branch": 3, "at": "q = (1/5, 0, 0)", "equivalent_wavevectors": 2, "frequency_cm-1": 22, "speed_km_per_s": 3.8, "lifetime_ps": 47, "percent_of_heat": 4.8}, {"branch": 3, "at": "q = (0, 1/5, 0)", "equivalent_wavevectors": 2, "frequency_cm-1": 29, "speed_km_per_s": 3.7, "lifetime_ps": 31, "percent_of_heat": 4.8}, {"branch": 3, "at": "q = (0, 0, 1/5)", "equivalent_wavevectors": 2, "frequency_cm-1": 24, "speed_km_per_s": 3.2, "lifetime_ps": 39, "percent_of_heat": 4.3}, {"branch": 3, "at": "q = (1/5, 1/5, 0)", "equivalent_wavevectors": 4, "frequency_cm-1": 33, "speed_km_per_s": 3.5, "lifetime_ps": 18, "percent_of_heat": 3.6}, {"branch": 1, "at": "q = (1/5, 1/5, 1/5)", "equivalent_wavevectors": 8, "frequency_cm-1": 21, "speed_km_per_s": 1.8, "lifetime_ps": 34, "percent_of_heat": 3.5}, {"branch": 3, "at": "q = (1/5, 0, 1/5)", "equivalent_wavevectors": 4, "frequency_cm-1": 31, "speed_km_per_s": 3.1, "lifetime_ps": 20, "percent_of_heat": 3.3}, {"branch": 1, "at": "q = (0, 1/5, 1/5)", "equivalent_wavevectors": 4, "frequency_cm-1": 18, "speed_km_per_s": 1.7, "lifetime_ps": 64, "percent_of_heat": 3.2}, {"branch": 1, "at": "q = (1/5, 0, 1/5)", "equivalent_wavevectors": 4, "frequency_cm-1": 20, "speed_km_per_s": 2.1, "lifetime_ps": 36, "percent_of_heat": 2.8}], "heat_capacity_weighted_anharmonic_linewidth_percent_of_frequency": 2.8, "cubic_forces_at_classical_thermal_displacements_percent_of_harmonic": 20, "four_phonon_percent_of_heat_carrying_phonons_scattering": 5, "tunnelling_percent_of_conductivity": 10}, "ground_state": {"method": "r²SCAN+rVV10", "program": "dft", "energy_above_hull_meV_per_atom": 0, "magnetic_order": "none"}, "notes_on_the_results": {"notes": ["The values by direction aren't settled, since the mesh of phonons is too coarse for them.", "The conductivity would be 4% higher without four-phonon scattering, and unchanged in the relaxation-time approximation.", "Our own correction for the longest sound waves, which phono3py's mesh samples poorly, gives 17% of the conductivity.", "The grains' walls are taken to scatter every phonon. The conductivity in grains includes 0.15 W/(m K) of tunnelling, which was calculated again with the walls' scattering added to the modes' widths.", "Tunnelling isn't calculated again for the mean values without four-phonon scattering and with one isotope of each element, but is held at 0.15 W/(m K).", "By the fitted force constants, the lowest optical mode at Γ is 47 cm⁻¹, moving the atoms mostly along b, with 43% of its kinetic energy on Sb, 30% on Ba and 20% on S (14% on S4); and the lowest mode of the waves that double the cell, at q = (1/2, 0, 0), is 26 cm⁻¹, moving the atoms mostly along b, with 44% of its kinetic energy on Ba, 24% on S (10% on S4) and 22% on Sb. Under 40 cm⁻¹ the fit can be off by tens of cm⁻¹, and can hide a weak instability. A mode can be low because its atoms are heavy, so these shares needn't show which atom is held most loosely.", "A separate calculation of its harmonic spectrum, by frozen waves, found no imaginary mode at its own wavevectors."]}, "run_times": {"this_property": ["Drawing of randomly displaced supercells: 3 s on 4 vCPUs (Intel Xeon).", "r²SCAN+rVV10 single point, 44 runs: from 22 s (108 atoms, 4 k-points) to 2.2 min (180 atoms, 2×2×2 k-mesh) on 16 vCPUs, summing to 34 min.", "r²SCAN DFPT permittivity and Born charges with their ground state (36 atoms, 3×3×3 k-mesh, further k-points of its own for the field's response): 91 s on 16 vCPUs (AMD EPYC).", "phono3py and FourPhonon, phonon Boltzmann transport with three-phonon scattering and randomly sampled four-phonon processes, after a fit of force constants to given forces (36 atoms, 125 three-phonon q-points): 6.4 min on 16 vCPUs (Intel Xeon).", "Together these used 11 vCPU-hours."]}}